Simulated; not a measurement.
{"formula": "CsCl2", "space_group": "I4/mmm", "property": "band gap", "method": {"name": "HSE06, without phonons or spin–orbit coupling, but for the values that name the coupling", "program": "dft", "known_error": "In our tests on 150 semiconductors to which it gave 1 to 4 eV, HSE06 missed the measured gap by 0.3 eV on average, and was up to about 1 eV too narrow in ionic ones."}, "notes": ["Coordinates of k are in the reciprocal axes of the conventional cell."], "structure": {"cell": {"a": 4.676, "c": 20.339}, "sites": [["Cs", "4e", 0, 0, 0.1449], ["Cl", "4e", 0, 0, 0.3125], ["Cl", "4e", 0, 0, 0.4461]], "relaxed_in": "r²SCAN+rVV10", "starting_structure": "a calculated one, made by putting other elements into a structure from the Materials Project or the Crystallography Open Database and relaxing it with the learned potential PET-OMat"}, "values": {"band_gap_eV": 3.23, "gap_type": "direct", "valence_top_at": "zone-boundary point k = (0, 0, 1)", "conduction_bottom_at": "zone-boundary point k = (0, 0, 1)", "least_direct_gap_eV": 3.23, "band_gap_with_spin_orbit_eV": 3.22}, "ground_state": {"method": "r²SCAN+rVV10", "program": "dft", "energy_above_hull_meV_per_atom": 28, "band_gap_eV": 2.55, "magnetic_order": "none"}, "notes_on_the_results": {"notes": ["The valence bands are as high at a point near k = (0.15, 0.04, 1), to within 0.01 eV.", "The gap with spin–orbit coupling is HSE06's, less the 0.01 eV that the coupling takes from the gap in r²SCAN on this structure."]}, "run_times": {"this_property": ["HSE06 single point with band energies (6 atoms, 75 k-points, bands at 5 k-points): 12 s on 16 vCPUs (Intel Xeon).", "r²SCAN single point, 2 runs (6 atoms): 5 s (75 k-points) and 7 s (243 k-points) on 4 vCPUs (Intel Xeon).", "r²SCAN single point with band energies, 2 runs (6 atoms, 75 k-points): 6 s (bands at 12 k-points) and 9 s (bands at 50 k-points) on 4 vCPUs (Intel Xeon).", "r²SCAN+SOC single point with band energies (6 atoms, 75 k-points, with a search for the band edges over many further k-points): 5 s on 16 vCPUs (Intel Xeon).", "Together these used 6.3 vCPU-minutes.", "Of these, the runs added for a study of the band edges with spin–orbit coupling (methods run: r²SCAN, r²SCAN+SOC) used 3.1 vCPU-minutes.", "A calculation may also rest on runs that weren't added for it."]}}